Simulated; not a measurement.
{"formula": "TlTmS2", "space_group": "R-3m", "property": "surface energy and band edges", "of": {"face": "(0 0 0 1)", "termination": "half a plane of Tl, with S at 2.26 Å beneath it as cut"}, "method": {"name": "r²SCAN+rVV10 on a slab, with HSE06 for the band edges that are marked so", "program": "our DFT code", "known_error": "In our tests on ten faces, ionisation energies were on average 0.4 eV off in HSE06 and 0.8 in r²SCAN, and up to 1.1 and 1.7 too low (MgO), and seven faces' affinities 0.3 and 0.4 eV off on average, and up to 0.9 and 1.2; the surface energy is untested."}, "notes": ["The cut leaves half of one plane on each side, and a face that ends in a whole plane can have very different values.", "The cut breaks 22.5 Tl–S (3.20 Å) bonds per nm², for the two new faces together.", "The band edges leave out the 4f levels of Tm, which may really lie in the gap and set the ionisation energy or the affinity.", "The slab is bare and stoichiometric. A learned potential (PET-OMat) chose its cut and starting positions, from which r²SCAN+rVV10 relaxed it, with its middle held. A reconstruction may have been missed.", "The remaining notes are on the crystal's structure and ground state.", "Tm is calculated as trivalent, with its 4f electrons held in the core, so their moment and levels are left out. Its PAW file is pslibrary's, regenerated with an added f projector that was set by agreement with VASP.", "Tm's empty 4f level may really lie below the conduction band, and narrow the gap.", "The gap in r²SCAN+rVV10 is typically 20 to 30% too narrow, by our tests.", "With spin–orbit coupling a gap in r²SCAN+rVV10 is usually too narrow, so it needn't be nearer the real one than the gap without.", "The ground state's values with spin–orbit coupling are our DFT code's without it, plus the changes that VASP finds in r²SCAN, since our DFT code can't add it with our PAW files that hold 4f electrons in the core."], "caution": "The crystal's structure or ground state is in some doubt; see the notes after the results.", "values": {"surface_energy_J_per_m2": 0.33, "ionisation_energy_eV": 3.97, "electron_affinity_eV": 2.44, "ionisation_energy_hse06_eV": 4.08, "electron_affinity_hse06_eV": 2.23, "gap_at_face_eV": 1.53, "tensile_surface_stress_averaged_over_directions_N_per_m": 0.3, "outer_atoms_move_out_from_slab_middle_A": {"Tl": -0.38}}, "structure": {"cell": {"a": 3.925, "c": 22.396}, "sites": [["Tl", "3a", 0, 0, 0], ["Tm", "3b", 0, 0, 0.5], ["S", "6c", 0, 0, 0.2323]], "relaxed_in": "r²SCAN+rVV10", "starting_structure": "a calculated one from the Materials Project", "slab": {"atoms": 24, "thickness_A": 22.4, "surface_cell": {"a": 3.92, "b": 6.8, "gamma": 90.0}}}, "ground_state": {"method": "r²SCAN+rVV10", "program": "our DFT code", "energy_above_hull_meV_per_atom": 0, "magnetic_order_without_4f_moments": "none"}, "notes_on_the_results": {"notes": ["The values leave out spin–orbit coupling, which takes the crystal's gap from 1.53 to 1.41 eV, and can move both band edges.", "The remaining notes are on the crystal's structure and ground state.", "The ground state's band edges weren't searched for again with spin–orbit coupling, so its gap with that may be too wide."]}, "run_times": {"this_property": ["The learned potential PET-OMat, first guess at the structure, which DFT may not use (4 atoms): 7 s on 4 vCPUs (Intel Xeon).", "The learned potential PET-OMat, screening and relaxations of candidate slabs, 3 runs (at most 128 atoms): from 26 s (1 face) to 2.7 min (13 faces) on 16 vCPUs, summing to 3.7 min.", "Our DFT code, r²SCAN+rVV10 relaxation in a fixed cell, 6 runs (cell with vacuum): from 12 s (16 atoms, 15 k-points, 5 steps) to 39 s (40 atoms, 10 k-points, 7 steps) on 16 vCPUs (AMD EPYC), summing to 2.0 min.", "Our DFT code, r²SCAN+rVV10 single point, 7 runs: from 9 s (4 atoms, 162 k-points) to 36 s (28 atoms, 4 k-points, cell with vacuum) on 4 vCPUs (AMD EPYC), summing to 2.4 min.", "Our DFT code, r²SCAN+rVV10 single point, 5 runs (cell with vacuum): from 7 s (24 atoms, 18 k-points) to 24 s (40 atoms, 12 k-points) on 16 vCPUs (AMD EPYC), summing to 68 s.", "Our DFT code, r²SCAN+rVV10 single point with band energies, 3 runs (cell with vacuum): from 20 s (24 atoms, 18 k-points, bands at 26 k-points) to 39 s (40 atoms, 12 k-points, bands at 21 k-points) on 16 vCPUs (AMD EPYC), summing to 88 s.", "Our DFT code, r²SCAN+rVV10 single point with band energies, 2 runs (4 atoms, bands at 1 k-point): 5 s (81 k-points) and 6 s (100 k-points) on 4 vCPUs (AMD EPYC).", "Our DFT code, HSE06 single point with band energies, 2 runs (4 atoms, 100 k-points): 17 s (bands at 1 k-point) and 26 s (bands at 3 k-points) on 16 vCPUs (AMD EPYC).", "Our DFT code, HSE06 single point, 3 runs (cell with vacuum): from 2.3 min (16 atoms, 8 k-points) to 6.3 min (28 atoms, 4 k-points) on 16 vCPUs (AMD EPYC), summing to 13 min.", "Together these used 6.0 vCPU-hours.", "These runs were for 3 cuts of its faces together."]}}